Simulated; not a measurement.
{"formula": "Sr2BiTaO6", "space_group": "C2/m", "property": "refractive index and optical absorption", "method": {"name": "r²SCAN with spin–orbit coupling, by independent particles, with the shift that would give HSE06's gap without the coupling, and without excitons, local fields or phonons", "program": "dft", "known_error": "In our tests it missed 15 measured gaps of compounds of Tl, Pb or Bi by 0.4 eV on average, mostly too low, and eight refractive indices were 4% too high."}, "notes": ["Each transition is smeared by 0.1 eV, which limits how well an onset is placed.", "The onsets share the error of HSE06's gap. In our tests on 25 oxides of early transition metals to which it gave 2 to 4 eV, HSE06 missed the measured gap, mostly an edge of absorption, by 0.4 eV on average, and was usually too wide.", "The remaining notes are on the crystal's structure and ground state.", "With spin–orbit coupling a gap in r²SCAN is usually too narrow, so it needn't be nearer the real one than the gap without."], "values": {"refractive_index_at_long_wavelengths": 2.21, "electronic_permittivity": 4.9, "refractive_index_at_589_nm": 2.32, "refractive_index_at_589_nm_by_polarisation": {"along b": 2.3, "at 24° from c": 2.31, "at 59° from a": 2.34}, "birefringence_at_long_wavelengths": 0.041, "birefringence_at_589_nm": 0.04, "abbe_number": 13, "onset_of_direct_absorption_at_1_per_μm_eV": 3.06, "onset_above_band_gap_eV": 0.21, "onset_of_direct_absorption_at_10_per_μm_eV": 3.45, "direct_absorption_at_589_nm_per_μm": 0, "efficiency_of_an_ideal_solar_cell_0.5_μm_thick_by_direct_absorption_percent": 3.7}, "structure": {"cell": {"a": 10.141, "b": 5.917, "c": 5.974, "beta": 124.45}, "sites": [["Sr", "4i", 0.2465, 0, 0.7284], ["Bi", "2a", 0, 0, 0], ["Ta", "2d", 0, 0.5, 0.5], ["O", "4i", 0.2747, 0, 0.1713], ["O", "8j", 0.0597, 0.2647, 0.3338]], "relaxed_in": "r²SCAN", "starting_structure": "a calculated one, made by putting other elements into a structure from the Materials Project or the Crystallography Open Database and relaxing it with the learned potential PET-OMat"}, "ground_state": {"method": "r²SCAN", "program": "dft", "energy_above_hull_meV_per_atom": 46, "magnetic_order": "none"}, "notes_on_the_results": {"notes": ["Every transition is moved up by 0.71 eV, which without the coupling would make the least direct gap 3.58 eV, as in HSE06. The coupling narrows r²SCAN's least direct gap by 0.57 eV, to 2.30 eV, which the shift makes 3.02 eV. It narrows r²SCAN's band gap by 0.57 eV, and the same change turns the 3.42 eV in HSE06 into 2.85 eV.", "The polarisations' onsets lie close together: their spread, from where one reaches 1 per μm to where all do, is 0.07 eV.", "Up to 10 eV, the mean ε₂, smoothed by 0.1 eV, has peaks of 2.7 at 3.8 eV, 5.1 at 5.4 eV and 6.2 at 6.8 eV.", "Sunlight (AM1.5G) offers 2.7 mA/cm² above the band gap of 2.85 eV, of which a film 500 nm thick on a mirror, with no reflection at its front, absorbs 1.6 by direct transitions. With only the radiative loss of a perfect absorber with that gap, a film's efficiency would be 3.7%.", "Without the coupling, by the same functional and shift, absorption would reach 1 per μm at 3.61 eV, which is 0.19 eV above its band gap of 3.42 eV; the spread between polarisations would be 0.12 eV; the index at 589 nm would be 2.25; the Abbe number would be 19.4; a film's efficiency would be 0.8%.", "The remaining notes are on the crystal's structure and ground state.", "Without spin–orbit coupling, a wide gap in r²SCAN of an oxide of Bi is typically within about 10% of the measured edge of absorption."]}, "run_times": {"this_property": ["r²SCAN single point (10 atoms, 4×4×4 k-mesh): 11 s on 4 vCPUs (AMD EPYC).", "HSE06 single point with band energies (10 atoms, 4×4×4 k-mesh, bands at 1 k-point): 11 s on 16 vCPUs (AMD EPYC).", "r²SCAN+SOC single point with band energies (10 atoms, 4×4×4 k-mesh, with a search for the band edges over many further k-points): 11 s on 16 vCPUs (AMD EPYC).", "r²SCAN+SOC single point with independent-particle optics (10 atoms, 5×5×5 k-mesh, 15×15×15 k-mesh for the optics, 94 empty bands): 99 min on 16 vCPUs (AMD EPYC).", "r²SCAN single point with independent-particle optics (10 atoms, 5×5×5 k-mesh, 15×15×15 k-mesh for the optics, 47 empty bands): 1.8 min on 16 vCPUs (AMD EPYC).", "r²SCAN single point with independent-particle optics (10 atoms, 5×5×5 k-mesh, 47 empty bands, k·p interpolation between the k-points): 3.8 min on 4 vCPUs (AMD EPYC).", "Together these used 27 vCPU-hours."]}}